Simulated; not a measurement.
{"material": "BaNiSn3", "space_group": "I4mm (107)", "method": "Plane-wave PAW DFT in our DFT code, on a perfect, fully ordered crystal, which may really be disordered, or stable only at another pressure or temperature. The main method, r²SCAN, relaxed it at 0 K within its space group, and searched its primitive cell for a lower electronic or magnetic state. Its Fermi surface is in r²SCAN, PBEsol, LAK (the meta-GGA of Lebeda, Aschebrock and Kümmel), HSE06 and r²SCAN with spin–orbit coupling, all from that structure and any moments, with no further search. Spin–orbit coupling is left out unless it's named. The interpolated bands were cut into sheets at a row of energies, for a thermal mean at 295 K, and Chambers's formula was summed over the electrons' semiclassical orbits on them, without magnetic breakdown. Except in any section on phonons, the scattering isn't calculated. Every state is assumed to have either the same mean free path λ or the same relaxation time, whose size then cancels from the weak-field Hall coefficient. In r²SCAN with spin–orbit coupling the sheets are the program's coarser ones, since the run with the usual ones failed. The Hall tensors for assumed scattering in r²SCAN with spin–orbit coupling, at 295 K, and any bands' parts of them, come instead from further runs, in which our own code summed the weak-field limit of Chambers's formula over the sheets' triangles, with no orbits. Those sheets were cut at the usual accuracy.", "definitions": "The Hall tensor R is that of E = (R B) × J, and is negative for electrons. Its mean is a third of its trace. The Hall density is 1/|eR|, from that mean, and counts the carriers only for a single round pocket. ρλ is the resistivity times an equal path, and its mean is that of the mean conductivity. The Hall mobility is the size of the mean R over the mean resistivity, so in an anisotropic metal it mixes directions. It's left out where the anisotropy is extreme, or puts it above the mobility for every choice of axes. The ballistic conductance is per area of the named plane. x lies along a, y in the plane of a and b, and z at right angles to both.", "tests": "Our tests, as shares of a Hall tensor's largest component (or of 0.5e-10 m³/C, if that is more), for assumed scattering: in the main method, finer meshes and sheets moved about 4,000 metals' tensors at 0 K by a median 0.3%, about one in 100 by over 10%, and the worst by 56%. Our own sum over the triangles stands in for the orbits where the usual sheets failed, where ρλ differs over tenfold between directions, or where the tensors at 0 and 295 K lie very far apart. In PBEsol, VASP with BoltzTraP2 repeated 131 cells of up to 8 atoms within a median 2.5% for equal paths and 5% for equal times, though a tenth were over about 20% off, and the worst 73%. The finer settings moved the mean transverse magnetoresistance at 100 T nm by a median 0.3% of itself and up to 20%, where it's over 0.001%. HSE06's k-mesh is twice as coarse as the others', and neither it nor the phonons' meshes were tested.", "lab_check": "Our Hall coefficients missed their lab check, which was fixed beforehand for equal paths. In 15 nonmagnetic compounds at room temperature, two of them silicides and none an aluminide, the main method's differed from the measured ones by a median 59%, with one sign wrong, and 5 of 14 elements' signs were wrong too. For equal times the compounds' differed by 57%, with no sign wrong. With the phonons' own scattering they differed by 39%, with no sign wrong, in the 14 that gave a value. Most of the measurements are of films or were read off figures, and three doubtful ones were left out. Other studies of three of our worst misses, which we looked for only afterwards, differ from those used by up to tenfold and lie nearer to ours, so these figures may overstate our errors up to twofold.", "series": ["Crystals in I4mm with 1 Ba, 1+2 Sn and 1 X in the primitive cell: Hall coefficients"], "doubts": ["Some of these results are doubtful; see the notes after them."], "with_the_phonons'_scattering": "Its phonons weren't calculated, so its stability is unchecked too.", "Hall_coefficient_at_295_K_for_assumed_scattering_1e-10_m3_C": {"r²SCAN": {"equal_mean_free_paths": {"field along a": 1.51, "field along c": 2.69, "mean": 1.9}, "equal_relaxation_times": {"field along a": 3.66, "field along c": 4.59, "mean": 3.97}}, "PBEsol": {"equal_mean_free_paths": {"field along a": 1.24, "field along c": 3.32, "mean": 1.93}, "equal_relaxation_times": {"field along a": 3.43, "field along c": 4.7, "mean": 3.85}}, "LAK": {"equal_mean_free_paths": {"field along a": 1.19, "field along c": 2.34, "mean": 1.57}, "equal_relaxation_times": {"field along a": 3.75, "field along c": 4.5, "mean": 4.0}}, "HSE06": {"equal_mean_free_paths": {"field along a": 0.9, "field along c": 1.87, "mean": 1.22}, "equal_relaxation_times": {"field along a": 3.52, "field along c": 4.34, "mean": 3.79}}, "r²SCAN with spin–orbit coupling": {"equal_mean_free_paths": {"field along a": 0.939, "field along c": 2.51, "mean": 1.46}, "equal_relaxation_times": {"field along a": 3.8, "field along c": 4.91, "mean": 4.17}}}, "its_mean_for_equal_paths": {"sign": "All 5 methods with a value have it positive, though they share that assumption.", "range_across_methods_1e-10_m3_C": 0.71, "as_percent_of_their_mean_size": 44.0}, "from_that_mean": {"r²SCAN": {"sign": "as of holes", "Hall_density_1e22_per_cm3": 3.28, "Hall_density_per_atom": 0.842, "Hall_mobility_for_each_nm_of_path_cm2_V_s": 0.963}, "PBEsol": {"sign": "as of holes", "Hall_density_1e22_per_cm3": 3.23, "Hall_density_per_atom": 0.828, "Hall_mobility_for_each_nm_of_path_cm2_V_s": 0.992}, "LAK": {"sign": "as of holes", "Hall_density_1e22_per_cm3": 3.97, "Hall_density_per_atom": 1.02, "Hall_mobility_for_each_nm_of_path_cm2_V_s": 0.789}, "HSE06": {"sign": "as of holes", "Hall_density_1e22_per_cm3": 5.11, "Hall_density_per_atom": 1.31, "Hall_mobility_for_each_nm_of_path_cm2_V_s": 0.625}, "r²SCAN with spin–orbit coupling": {"sign": "as of holes", "Hall_density_1e22_per_cm3": 4.27, "Hall_density_per_atom": 1.09, "Hall_mobility_for_each_nm_of_path_cm2_V_s": 0.694}}, "by_band_in_r²SCAN_for_equal_paths": {"about": "The bands near the Fermi level, upwards in energy, but for those with next to no part. Two that a screw axis sticks together on a face of the zone count as one.", "bands": [{"percent_of_the_conductivity": 7.7, "part_of_the_mean_Hall_coefficient_1e-10_m3_C": 1.27}, {"percent_of_the_conductivity": 38.4, "part_of_the_mean_Hall_coefficient_1e-10_m3_C": 4.19}, {"percent_of_the_conductivity": 54.0, "part_of_the_mean_Hall_coefficient_1e-10_m3_C": -3.56}]}, "magnetoresistance": {"about": "The rise of the resistivity in a field, in % and to no finer than 0.001, for equal paths. It depends only on the field times the path. A mean is over fields and currents along x, y and z. These values have no lab check.", "transverse_mean": {"r²SCAN": {"100 T nm": 2.3, "1000 T nm": 51.0}, "PBEsol": {"100 T nm": 2.5, "1000 T nm": 56.0}, "LAK": {"100 T nm": 2.1, "1000 T nm": 46.0}, "HSE06": {"100 T nm": 2.3, "1000 T nm": 50.0}, "r²SCAN with spin–orbit coupling": {"100 T nm": 2.1, "1000 T nm": 50.0}}, "longitudinal_mean": {"r²SCAN": {"100 T nm": 1.5, "1000 T nm": 22.0}, "PBEsol": {"100 T nm": 1.6, "1000 T nm": 24.0}, "LAK": {"100 T nm": 1.3, "1000 T nm": 20.0}, "HSE06": {"100 T nm": 1.6, "1000 T nm": 23.0}, "r²SCAN with spin–orbit coupling": {"100 T nm": 1.1, "1000 T nm": 19.0}}, "in_r²SCAN_at_100_T_nm": {"field along x": {"current along x": 1.9, "current along y": 2.5, "current along z": 1.8}, "field along y": {"current along x": 2.5, "current along y": 1.9, "current along z": 1.8}, "field along z": {"current along x": 2.7, "current along y": 2.7, "current along z": 0.76}}}, "Fermi_surface": {"r²SCAN": {"rho_lambda_1e-16_ohm_m2": {"along a": 17.7, "along c": 25.7, "mean": 19.7}, "mean_speed_1e5_m_s": 7.03, "ballistic_conductance_1e15_S_m2": {"(001)": 0.293, "(100)": 0.403, "(110)": 0.395, "(101)": 0.399, "(111)": 0.395}}, "PBEsol": {"rho_lambda_1e-16_ohm_m2": {"along a": 17.6, "along c": 24.9, "mean": 19.5}, "mean_speed_1e5_m_s": 6.78, "ballistic_conductance_1e15_S_m2": {"(001)": 0.305, "(100)": 0.408, "(110)": 0.4, "(101)": 0.404, "(111)": 0.398}}, "LAK": {"rho_lambda_1e-16_ohm_m2": {"along a": 17.8, "along c": 26.3, "mean": 19.9}, "mean_speed_1e5_m_s": 6.99, "ballistic_conductance_1e15_S_m2": {"(001)": 0.283, "(100)": 0.398, "(110)": 0.393, "(101)": 0.394, "(111)": 0.393}}, "HSE06": {"rho_lambda_1e-16_ohm_m2": {"along a": 17.3, "along c": 26.3, "mean": 19.5}, "mean_speed_1e5_m_s": 8.1, "ballistic_conductance_1e15_S_m2": {"(001)": 0.291, "(100)": 0.409, "(110)": 0.403, "(101)": 0.404, "(111)": 0.402}}, "r²SCAN with spin–orbit coupling": {"rho_lambda_1e-16_ohm_m2": {"along a": 19.2, "along c": 26.2, "mean": 21.1}, "mean_speed_1e5_m_s": 6.86, "ballistic_conductance_1e15_S_m2": {"(001)": 0.285, "(100)": 0.374, "(110)": 0.366, "(101)": 0.372, "(111)": 0.367}}}, "at_0_K": {"Hall_coefficient_1e-10_m3_C": {"r²SCAN": {"equal_mean_free_paths": {"field along a": 2.58, "field along c": 2.71, "mean": 2.63}, "equal_relaxation_times": {"field along a": 3.61, "field along c": 4.32, "mean": 3.85}}}, "largest_change_of_a_component_with_finer_meshes_and_sheets_in_r²SCAN": {"equal_mean_free_paths": {"1e-10_m3_C": 0.001, "percent_of_the_largest_component": 0.0}, "equal_relaxation_times": {"1e-10_m3_C": 0.006, "percent_of_the_largest_component": 0.1}}}, "copper_calculated_likewise": {"Hall_coefficient_at_295_K_1e-10_m3_C": {"with_the_phonons'_scattering": {"r²SCAN": -0.399, "PBEsol": -0.389, "RPBE": -0.477}, "equal_mean_free_paths": {"r²SCAN": -0.357, "PBEsol": -0.358, "LAK": -0.35, "HSE06": -0.375}, "equal_relaxation_times": {"r²SCAN": -0.452, "PBEsol": -0.453, "LAK": -0.444, "HSE06": -0.472}}, "transverse_magnetoresistance_at_100_T_nm_percent": {"r²SCAN": 0.027, "PBEsol": 0.027, "LAK": 0.027, "HSE06": 0.028}}, "structure_in_r²SCAN": {"conventional_cell": {"lengths_A": [4.8332, 4.8332, 10.9742], "angles_deg": [90.0, 90.0, 90.0]}, "primitive_vectors_A": [[-2.4166, 2.4166, 5.4871], [2.4166, -2.4166, 5.4871], [2.4166, 2.4166, -5.4871]], "fractional_sites": [["Ba", 0.9999, 0.9999, 0.0], ["Ni", 0.3413, 0.3413, 0.0], ["Sn", 0.5738, 0.5738, 0.0], ["Sn", 0.7512, 0.2512, 0.5], ["Sn", 0.2512, 0.7512, 0.5]]}, "notes_on_the_results": {"doubts": ["In r²SCAN its bands' parts of the mean Hall coefficient for equal paths nearly cancel, so unequal scattering could change even its sign."]}, "run_times": ["r²SCAN relaxation of the crystal, with a search for lower electronic states, in our DFT code (5 atoms): 1,023 s on 32 vCPUs (Intel Xeon).", "r²SCAN Fermi sheets at 295 K, with their orbits in a magnetic field, in our DFT code (5 atoms): 324 s on 16 vCPUs (Intel Xeon).", "r²SCAN Fermi sheets at 0 K, with their orbits in a magnetic field, in our DFT code, 2 runs (5 atoms): 41 to 132 s each on 16 vCPUs (AMD EPYC, Intel Xeon).", "PBEsol Fermi sheets at 295 K, with their orbits in a magnetic field, in our DFT code (5 atoms): 212 s on 16 vCPUs (Intel Xeon).", "LAK Fermi sheets at 295 K, with their orbits in a magnetic field, in our DFT code (5 atoms): 108 s on 16 vCPUs (AMD EPYC).", "HSE06 Fermi sheets at 295 K, with their orbits in a magnetic field, in our DFT code (5 atoms): 171 s on 16 vCPUs (AMD EPYC).", "r²SCAN with spin–orbit coupling Fermi sheets at 295 K, with their orbits in a magnetic field, in our DFT code, in which at least one calculation stopped for want of memory: 144 s on 16 vCPUs (Intel Xeon).", "r²SCAN with spin–orbit coupling Fermi sheets at 295 K, with their orbits in a magnetic field, in our DFT code (5 atoms): 131 s on 16 vCPUs (AMD EPYC 9755).", "r²SCAN with spin–orbit coupling Fermi sheets at 295 K, for the sum over their triangles, in our DFT code, 2 runs (5 atoms): 170 to 423 s each on 16 vCPUs (AMD EPYC, Intel Xeon)."]}